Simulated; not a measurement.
{"formula": "Mg2CdZnSe4", "space_group": "I-42m", "property": "Seebeck coefficient against doping and temperature", "of": {"carriers": "electrons"}, "method": {"name": "Boltzmann equation at a constant relaxation time, on r²SCAN's bands with spin–orbit coupling and without rVV10", "program": "The DFT code and BoltzTraP2 26.3.1"}, "notes": ["BoltzTraP2 interpolated the bands from 88 k-points that symmetry leaves distinct, and misses further points near the edges by about 1 meV.", "Each mass is that of one parabolic band with as many electrons and the same conductivity or Seebeck coefficient.", "The values without an axis are for grains of all orientations side by side.", "While one sign of carrier conducts, the coefficient depends on how the relaxation time changes with energy, and not on its length. The second set of values has scattering in proportion to the density of states, which in doped crystals missed measurements by more, nearly always falling short, and sometimes had the wrong sign.", "The highest power factor is sought among the dopings of 10¹⁷ to 10²¹ per cm³ that give the coefficient the carriers' own sign, and leave the Fermi level within 0.5 eV of the gap.", "Doping only moves the Fermi level in the static crystal's bands, which is crude at 10²¹ per cm³. Phonon drag and polarons are left out, and whether the crystal can be so doped or so heated isn't calculated.", "The remaining notes are on the crystal's structure and ground state.", "The gap in r²SCAN+rVV10 is typically 20 to 30% too narrow, by our tests."], "caution": "Some of these results are doubtful; see the notes after them.", "structure": {"cell": {"a": 5.918, "c": 11.706}, "sites": [["Mg", "4d", 0, 0.5, 0.25], ["Cd", "2a", 0, 0, 0], ["Zn", "2b", 0, 0, 0.5], ["Se", "8i", 0.2359, 0.2359, 0.3755]], "relaxed_in": "r²SCAN+rVV10", "starting_structure": "a calculated one from the Alexandria database"}, "values": {"net_doping_per_cm3": [1e+18, 1e+19, 1e+20, 1e+21], "seebeck_coefficient_microvolt_per_K": {"300 K": [-270, -105, -28, null], "600 K": [-361, -176, -55, null], "900 K": [-416, -226, -81, null]}, "seebeck_coefficient_with_scattering_by_density_of_states_microvolt_per_K": {"300 K": [-221, -69, -10, null], "600 K": [-307, -128, -22, null], "900 K": [-359, -171, -36, null]}, "seebeck_coefficient_by_axis_microvolt_per_K": {"a": {"300 K": [-270, -105, -27, null], "600 K": [-361, -176, -55, null], "900 K": [-416, -225, -81, null]}, "c": {"300 K": [-270, -105, -28, null], "600 K": [-361, -176, -55, null], "900 K": [-416, -226, -81, null]}}, "conductivity_over_relaxation_time_1e18_per_ohm_m_s": {"300 K": [0.16, 1.5, 12, null], "600 K": [0.15, 1.4, 11, null], "900 K": [0.14, 1.3, 11, null]}, "conductivity_over_relaxation_time_by_axis_1e18_per_ohm_m_s": {"a": {"300 K": [0.16, 1.5, 12, null], "600 K": [0.15, 1.5, 12, null], "900 K": [0.14, 1.4, 11, null]}, "c": {"300 K": [0.15, 1.4, 11, null], "600 K": [0.14, 1.3, 11, null], "900 K": [0.13, 1.3, 11, null]}}, "fermi_level_above_the_conduction_band_bottom_eV": {"300 K": [-0.01, 0.09, 0.38, null], "600 K": [-0.08, 0.06, 0.37, null], "900 K": [-0.18, 0.02, 0.36, null]}, "conductivity_mass_in_electron_masses": {"300 K": [0.18, 0.19, 0.24, null], "600 K": [0.19, 0.2, 0.25, null], "900 K": [0.2, 0.21, 0.25, null]}, "seebeck_mass_in_electron_masses": {"300 K": [0.17, 0.18, 0.2, null], "600 K": [0.18, 0.18, 0.2, null], "900 K": [0.18, 0.18, 0.2, null]}, "highest_power_factor_over_relaxation_time_1e10_W_per_m_K2_s": {"300 K": 1.7, "600 K": 4.6, "900 K": 8.2}, "doping_at_that_power_factor_per_cm3": {"300 K": 6e+18, "600 K": 2e+19, "900 K": 4e+19}, "seebeck_coefficient_at_that_power_factor_microvolt_per_K": {"300 K": -135, "600 K": -134, "900 K": -135}, "gap_of_these_bands_eV": 2.17}, "ground_state": {"method": "r²SCAN+rVV10", "program": "dft", "energy_above_hull_meV_per_atom": 20, "magnetic_order": "none"}, "notes_on_the_results": {"notes": ["The bands have a gap of 2.17 eV, against a gap of 2.28 eV without spin–orbit coupling.", "Within 0.3 eV of their bottom, the conduction bands have minima at Γ (one valley).", "A null Seebeck coefficient at one doping is where the Fermi level would lie over 0.5 eV beyond the gap, which wasn't calculated."], "on_the_method": {"known_error": "In our only tests with gaps over 1 eV in r²SCAN, on three oxides and TiCoSb, whose gaps reach 2.2 eV, it fell short of all 14 measured coefficients, typically by a third."}}, "run_times": {"this_property": ["r²SCAN single point, 2 runs (8 atoms): 6 s (75 k-points) and 11 s (200 k-points) on 4 vCPUs.", "r²SCAN single point with band energies, 2 runs (8 atoms, 75 k-points): 5 s (bands at 3 k-points) and 17 s (bands at 49 k-points) on 4 vCPUs.", "r²SCAN+SOC single point with band energies, 3 runs (8 atoms, 75 k-points): from 14 s (bands at 16 k-points) to 30 s (bands at 66 k-points) on 16 vCPUs (AMD EPYC), summing to 62 s.", "r²SCAN+SOC single point with band energies (8 atoms, 75 k-points, bands at 3 k-points): 24 s on 4 vCPUs (AMD EPYC).", "BoltzTraP2, band interpolation and Boltzmann transport (8 atoms, 14 bands, 88 irreducible k-points): 12 s on 4 vCPUs (AMD EPYC).", "BoltzTraP2, band interpolation and search for valleys (8 atoms, 14 bands, 88 irreducible k-points): 10 s on 4 vCPUs (AMD EPYC).", "Together these used 22 vCPU-minutes."]}}